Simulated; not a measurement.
{"formula": "CeZn5", "space_group": "P6/mmm", "property": "Bader charges", "method": {"name": "r²SCAN, with Bader's analysis of the density", "program": "our DFT code", "known_error": "In our tests on over 100 crystals, our DFT code's and VASP's mean charges of an element differed by 0.01 e in the median, and by about 0.3 e at most, in perchlorates, where our DFT code's match a calculation with all the electrons."}, "notes": ["Sites are numbered by element in the order of the structure's list, and are given only where an element's atoms differ by 0.05 e or more.", "A Bader charge is not an oxidation state: in a salt it's usually smaller, and in an alloy it also counts how the atoms share the space.", "Our own script averages the atoms' charges, and gives any maximum of the density on a bond between two like atoms of a non-metal or metalloid to those atoms.", "Electrons between the atoms, as in an electride, count as an atom's unless the density has a maximum there.", "The remaining notes are on the crystal's structure and ground state.", "r²SCAN leaves the 4f electron of trivalent Ce at the Fermi level, which can make an insulator a metal. A partly filled 4f shell has several states in r²SCAN, and a calculation can end in one that is up to 0.1 eV per atom above the lowest.", "r²SCAN can give a metal moments that are too large, or that the real one lacks, and can choose the wrong order."], "caution": "The crystal's structure or ground state is in some doubt; see the notes after the results.", "structure": {"cell": {"a": 5.363, "c": 4.201}, "sites": [["Ce", "1a", 0, 0, 0], ["Zn", "2c", "1/3", "2/3", 0], ["Zn", "3g", 0.5, 0, 0.5]], "relaxed_in": "r²SCAN", "starting_structure": "a measured one from the Crystallography Open Database"}, "values": {"mean_charges_e": {"Ce": 1.38, "Zn": -0.28}, "charges_of_unlike_sites_e": {"Zn1": -0.23, "Zn2": -0.3}, "mean_basin_volumes_Å3": {"Ce": 22.0, "Zn": 16.5}}, "ground_state": {"method": "r²SCAN", "program": "our DFT code", "energy_above_hull_meV_per_atom": 0, "magnetic_order": "antiferromagnetic", "kind_of_order_is_decided_in_this_method": false}, "notes_on_the_results": {"notes": ["The remaining notes are on the crystal's structure and ground state.", "Learned potentials relaxed some other structures of this formula and put them higher, and DFT didn't calculate them, so one may still be lower.", "The magnetic order is undecided, since the states that were compared may fill their orbitals differently."]}, "run_times": {"this_property": ["Our DFT code, r²SCAN single point with Bader charges (12 atoms, 432 k-points, spin-polarised): 2.6 min on 16 vCPUs (Intel Xeon)."]}}